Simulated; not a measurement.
{"formula": "BaSrLa4O8", "space_group": "Pmc2_1", "property": "Bader charges", "method": {"name": "r²SCAN, with Bader's analysis of the density", "program": "our DFT code", "known_error": "In our tests on over 100 crystals, our DFT code's and VASP's mean charges of an element differed by 0.01 e in the median, and by about 0.3 e at most, in perchlorates, where our DFT code's match a calculation with all the electrons."}, "notes": ["Sites are numbered by element in the order of the structure's list, and are given only where an element's atoms differ by 0.05 e or more.", "A Bader charge is not an oxidation state: in a salt it's usually smaller, and in an alloy it also counts how the atoms share the space.", "Our own script averages the atoms' charges, and gives any maximum of the density on a bond between two like atoms of a non-metal or metalloid to those atoms.", "The remaining notes are on the crystal's structure and ground state.", "The gap in r²SCAN is typically 20 to 30% too narrow, by our tests."], "values": {"mean_charges_e": {"Ba": 1.52, "Sr": 1.58, "La": 2.06, "O": -1.42}, "charges_of_unlike_sites_e": {"O1": -1.39, "O2": -1.45, "O3": -1.43, "O4": -1.43, "O5": -1.41, "O6": -1.41, "O7": -1.43, "O8": -1.39}, "mean_basin_volumes_Å3": {"Ba": 23.5, "Sr": 17.7, "La": 18.8, "O": 15.7}}, "structure": {"cell": {"a": 3.682, "b": 12.529, "c": 10.516}, "sites": [["Ba", "2a", 0, 0.1042, 0], ["Sr", "2b", 0.5, 0.3924, 0.4954], ["La", "2a", 0, 0.146, 0.3376], ["La", "2a", 0, 0.368, 0.8121], ["La", "2b", 0.5, 0.1331, 0.674], ["La", "2b", 0.5, 0.366, 0.1543], ["O", "2a", 0, 0.0294, 0.7373], ["O", "2a", 0, 0.2623, 0.6017], ["O", "2a", 0, 0.3404, 0.3142], ["O", "2a", 0, 0.4395, 0.0216], ["O", "2b", 0.5, 0.0677, 0.4621], ["O", "2b", 0.5, 0.177, 0.1829], ["O", "2b", 0.5, 0.2376, 0.8757], ["O", "2b", 0.5, 0.4556, 0.7273]], "relaxed_in": "r²SCAN", "starting_structure": "a calculated one from the Materials Project"}, "ground_state": {"method": "r²SCAN", "program": "our DFT code", "energy_above_hull_meV_per_atom": 24, "magnetic_order": "none"}, "run_times": {"this_property": ["Our DFT code, r²SCAN single point with Bader charges (28 atoms, 90 k-points): 27 s on 16 vCPUs (AMD EPYC)."]}}